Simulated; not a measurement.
{"formula": "Tb5CuBi3", "space_group": "P-62m", "property": "magnetic moments under pressure", "method": {"name": "r²SCAN+rVV10, from cells of slightly less and more volume with the shape and atoms relaxed, at 0 K", "program": "our DFT code", "known_error": "In our tests of r²SCAN on three strongly magnetic metals, the net moment's fall with pressure was within 12% of the measured one in two of them, but three times too small in YFe₂, and in 29 crystals whose d ln m/d ln V was 1 or more, another meta-GGA found no magnetic order in half, and typically differed by a factor of two in the rest; none of those tests used our PAW files with 4f in the core."}, "notes": ["The values leave out spin–orbit coupling.", "The remaining notes are on the crystal's structure and ground state.", "Tb is calculated as trivalent, with its 4f electrons held in the core, so their moment and levels are left out. Its PAW file is pslibrary's, regenerated with an added f projector that was set by agreement with VASP.", "The ground state's values with spin–orbit coupling are our DFT code's without it, plus the changes that VASP finds in r²SCAN, since our DFT code can't add it with our PAW files that hold 4f electrons in the core."], "caution": "The crystal's structure or ground state is in some doubt; see the notes after the results.", "values": {"log_moment_slope_with_log_volume": null, "hydrostatic_bulk_modulus_GPa": 68.1}, "structure": {"cell": {"a": 9.267, "c": 6.363}, "sites": [["Tb", "3f", 0.2452, 0, 0], ["Tb", "3g", 0.737, 0, 0.5], ["Tb", "4h", "1/3", "2/3", 0.2504], ["Cu", "2e", 0, 0, 0.2879], ["Bi", "3f", 0.6109, 0, 0], ["Bi", "3g", 0.3818, 0, 0.5]], "relaxed_in": "r²SCAN+rVV10", "starting_structure": "a calculated one from the Materials Project"}, "ground_state": {"method": "r²SCAN+rVV10", "program": "our DFT code", "energy_above_hull_meV_per_atom": 29, "magnetic_order_without_4f_moments": "antiferromagnetic", "kind_of_order_is_decided_in_this_method": false}, "notes_on_the_results": {"notes": ["With 2% less and more volume (steps of 0.02 in ln V), and the shape and atoms relaxed, in the same magnetic order, the pressure changes by +1.42 and −1.30 GPa, which is a bulk modulus of 68.1 GPa. Each 1% of volume changes a by 0.29% and c by 0.43%.", "The remaining notes are on the crystal's structure and ground state.", "The crystal's relaxation began in space group P6_3/mcm with 18 atoms in the primitive cell, and didn't keep that symmetry.", "The magnetic order is undecided, since the lowest states are too close to rank with confidence. DFT often gives a metal weak moments, outside its 4f shells, that the real one lacks, so this one's may not be real. In the real crystal, ordered 4f spins can induce such weak moments, and set their order."]}, "run_times": {"this_property": ["Our DFT code, r²SCAN+rVV10 relaxation in a fixed cell, 6 runs (36 atoms, 96 k-points, spin-polarised): from 8.6 min (2 steps) to 19 min (4 steps) on 16 vCPUs (AMD EPYC), summing to 76 min."]}}